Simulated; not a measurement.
{"formula": "Tl3Pb2BiSe6", "space_group": "C2/m", "property": "Bader charges", "method": {"name": "r²SCAN+rVV10, with Bader's analysis of the density", "program": "our DFT code", "known_error": "In our tests on over 100 crystals, our DFT code's and VASP's mean charges of an element differed by 0.01 e in the median, and by about 0.3 e at most, in perchlorates, where our DFT code's match a calculation with all the electrons."}, "notes": ["A Bader charge is not an oxidation state: in a salt it's usually smaller, and in an alloy it also counts how the atoms share the space.", "Our own script averages the atoms' charges, and gives any maximum of the density on a bond between two like atoms of a non-metal or metalloid to those atoms.", "Electrons between the atoms, as in an electride, count as an atom's unless the density has a maximum there.", "The values leave out spin–orbit coupling."], "values": {"mean_charges_e": {"Tl": 0.6, "Pb": 0.93, "Bi": 1.11, "Se": -0.79}, "mean_basin_volumes_Å3": {"Tl": 27.0, "Pb": 25.0, "Bi": 24.2, "Se": 30.8}}, "structure": {"cell": {"a": 7.443, "b": 12.851, "c": 7.524, "beta": 109.19}, "sites": [["Tl", "2a", 0, 0, 0], ["Tl", "4g", 0, 0.3312, 0], ["Pb", "4h", 0, 0.1658, 0.5], ["Bi", "2d", 0, 0.5, 0.5], ["Se", "4i", 0.2559, 0, 0.7409], ["Se", "8j", 0.2413, 0.337, 0.7364]], "relaxed_in": "r²SCAN+rVV10", "starting_structure": "a calculated one from the Alexandria database"}, "ground_state": {"method": "r²SCAN+rVV10", "program": "our DFT code", "energy_above_hull_meV_per_atom": 36, "magnetic_order": "none"}, "run_times": {"this_property": ["Our DFT code, r²SCAN+rVV10 single point with Bader charges (12 atoms, 256 k-points): 36 s on 16 vCPUs (Intel Xeon)."]}}